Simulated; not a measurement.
{"formula": "Na2Ge3P3", "space_group": "C2/m", "property": "point defect", "of": {"defect": "P vacancy", "site": ["P", "4i", 0.2522, 0, 0.804]}, "method": {"name": "r²SCAN supercell at one k-point, searched from several starting structures in PBEsol, corrected for its size, and set against HSE06's band edges", "program": "VASP 6.6.1, with our DFT code for the band edges and the permittivity, and pydefect 0.10.1 for the correction", "known_error": "This sort of defect wasn't checked systematically, but donors' levels deeper than 0.1 eV were 0.4 eV from measured ones on average, and anion vacancies' 0.6 eV, and localised holes were up to 0.8 eV too deep; formation energies were 0.5 eV off for Schottky and Frenkel pairs, nearly all in halides, and a like calculation of neutral oxygen vacancies was 0.8 eV off."}, "notes": ["The remaining notes are on the crystal's structure and ground state.", "The gap in r²SCAN is typically 20 to 30% too narrow, by our tests."], "caution": "Some of these results are doubtful; see the notes after them.", "structure": {"cell": {"a": 17.614, "b": 3.615, "c": 11.374, "beta": 93.06}, "sites": [["Na", "4i", 0.1531, 0, 0.0345], ["Na", "4i", 0.1674, 0, 0.3608], ["Ge", "4i", 0.01, 0, 0.207], ["Ge", "4i", 0.0433, 0, 0.5885], ["Ge", "4i", 0.3273, 0, 0.2376], ["P", "4i", 0.2522, 0, 0.804], ["P", "4i", 0.373, 0, 0.4373], ["P", "4i", 0.4356, 0, 0.1288]], "relaxed_in": "r²SCAN", "starting_structure": "a calculated one from the Open Quantum Materials Database"}, "values": {"host_band_gap_eV": 1.73, "stable_charges": [1, 0, -1], "transition_levels": [{"charges": "+1/0", "above_valence_band_eV": null, "below_conduction_band_eV": null}, {"charges": "0/-1", "above_valence_band_eV": 0.78, "below_conduction_band_eV": 0.95, "kind": "hole localised at the defect"}], "formation_energy_with_fermi_level_at_valence_band_top_eV": {"+3": 2.46, "+2": 2.03, "+1": 1.54, "0": 1.58, "-1": 2.36}, "formation_energy_with_fermi_level_in_mid_gap_eV": 1.5, "growth_for_these_energies": {"favours_the_defect": "most", "chemical_potentials_from_elements_at_0_K_eV": {"P": -0.39}, "in_equilibrium_with": ["elemental Ge", "solid NaGeP from OQMD"]}, "opposite_growth": {"chemical_potentials_from_elements_at_0_K_eV": {"P": -0.14}, "in_equilibrium_with": ["solid NaGe₃P₃ from the Materials Project", "solid Na₃P₇ (structure by analogy)"], "adds_to_formation_energy_eV": 0.26}, "unpaired_electrons": {"+1": 0, "0": 1, "-1": 0}}, "ground_state": {"method": "r²SCAN", "program": "our DFT code", "energy_above_hull_meV_per_atom": 0, "magnetic_order": "none"}, "notes_on_the_results": {"notes": ["Charges from +3 to −1 were calculated, in a supercell of 48 atoms whose images lie 10.3 Å apart. There, at one mean-value k-point, away from Γ, VASP relaxed 17 defect structures with PBEsol, and then, with r²SCAN, the best at each charge that the defect held. A relaxation stops, often at its first step in the second functional, once it is predicted to gain under 4 meV more in the first or 8 meV in the second, and that gain is counted. One that runs out of steps may have up to 50 meV left. The size correction (after Kumagai and Oba) uses a static permittivity of 11.3 to 13.0 by axis. Of three sites it is on the one that is lowest at a charge of +1, by 0.20 and 0.20 eV in PBEsol. Its other charges were started only there, and on another site its levels may differ.", "Aligned by the mean electrostatic potential, HSE06's valence-band top lies 0.19 eV below r²SCAN's, and its conduction-band bottom 0.15 eV above r²SCAN's, whose gap is 1.39 eV with the supercell's settings. Unless it is said below, a deep level stays put while those edges move, so its depth changes by that edge's shift.", "The level (+1/0) isn't settled, since if the localised hole comes out too deep, it comes out too near the valence band. The crossing (+1/−1) doesn't depend on that, and lies 0.41 eV above the valence-band top. At the level (0/−1) the hole is localised on and around one Ge (one with 3 P neighbours). Its energy is taken from the orbital that it empties, in the distorted cell with that orbital filled, since r²SCAN would spread it out, and moves with the valence-band top from r²SCAN to HSE06. In our tests holes that spread this far over their neighbours came out 0.2 to 0.3 eV too deep in a cell of the usual size.", "At a charge of +1, its 2 nearest Ge (at first 2.32 Å away) move about 0.15 Å inwards. At a charge of −1, its 2 nearest Ge (at first 2.32 Å away) move about 0.3 Å inwards. At a charge of 0 the defect has the localised hole. 24% of its orbital is on one Ge, with 30% in all on two more Ge and 13% in all on two P, up to 5.3 Å away. The first Ge's 3 bonds to P, of 2.40 to 2.46 Å, shorten by between 0.00 and 0.05 Å.", "The following capture's numbers are only for information, and aren't settled, since the carrier is loosely trapped, and in GaN such a one's emission came out 0.8 eV too low. At a charge of 0 the defect can capture an electron from the conduction-band bottom, which frees 0.95 eV. The atoms then move, by 2.0 amu^½ Å in mass-weighted distance, and give 0.29 eV to phonons, so the emission peaks at 0.66 eV. Of that relaxation, 0.09 eV is the correction for the cell's size, mostly for the ions' polarisation beyond it. The motion and its forces are only those within the cell. By the forces that set off that motion, the phonons' mean energy is 28 meV, and so the Huang–Rhys factor is 10. That makes the band 0.21 eV wide at half its height in the cold, and 0.30 eV at 300 K. The two states' parabolas cross 0.39 eV up, which is the classical barrier to capture without light. Any error in HSE06's gap passes into these energies.", "These numbers aren't settled, and are only for information. Counted from the valence-band top, the runs put the level (+1/0) at 0.05 eV."]}, "run_times": {"this_property": ["Our DFT code, r²SCAN single point (16 atoms, 48 k-points): 19 s on 4 vCPUs (Intel Xeon).", "Our DFT code, HSE06 single point with band energies (16 atoms, 60 k-points, bands at 6 k-points): 2.5 min on 32 vCPUs (Intel Xeon).", "Our DFT code, r²SCAN single point with band energies (16 atoms, 60 k-points, bands at 4 k-points): 24 s on 4 vCPUs (Intel Xeon).", "Our DFT code, r²SCAN DFPT Γ-point phonons, permittivity and Born charges with their ground state (16 atoms, 60 k-points, further k-points of its own for the field's response): 80 s on 16 vCPUs (AMD EPYC).", "pydefect, finite-size charge corrections, 42 runs: 2 to 4 s each on 4 vCPUs, summing to 1.8 min.", "Its runs, timed or not, include those on the perfect crystal, and any on an element, but not those behind its hull of competing phases."]}}